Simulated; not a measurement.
{"formula": "InNbO4", "space_group": "Cmmm", "property": "dielectric response", "method": {"name": "r²SCAN perturbation theory, at 0 K", "program": "dft", "known_error": "In our tests against measurements, in r²SCAN, electronic permittivities over 5, in transition metals' compounds, were typically 16% too high (12 crystals)."}, "notes": ["The indices and the reflectance, at normal incidence, hold well below the gap and above the vibrations, and the polarisability is by Clausius and Mossotti's relation. A single permittivity is a mean over directions, and the single index and the reflectance follow from the mean electronic permittivity. The principal indices are listed lowest first, and the birefringence is their spread.", "Tensors have x along a and y in the plane of a and b, and a Born tensor is that of the atom at its site's listed position, with a row for each direction of the field. An element's sites are numbered in the structure's order.", "The listed frequencies are harmonic, at Γ and transverse, with each degenerate set given once, and a negative one is imaginary. Stability away from Γ wasn't calculated.", "The remaining notes are on the crystal's structure and ground state.", "The gap in r²SCAN is typically 20 to 30% too narrow, by our tests."], "caution": "The crystal's structure or ground state is in some doubt; see the notes after the results.", "structure": {"cell": {"a": 6.753, "b": 6.974, "c": 3.148}, "sites": [["In", "2a", 0, 0, 0], ["Nb", "2c", 0.5, 0, 0.5], ["O", "4h", 0.2106, 0, 0.5], ["O", "4i", 0, 0.3182, 0]], "relaxed_in": "r²SCAN", "starting_structure": "a calculated one from the Alexandria database"}, "values": {"static_permittivity": null, "electronic_permittivity": 5.01, "ionic_permittivity": null, "refractive_index": 2.24, "principal_refractive_indices": [2.004, 2.312, 2.384], "birefringence": 0.38, "reflectance_below_the_gap": 0.146, "electronic_polarisability_Å3_per_formula_unit": 10.1, "static_permittivity_tensor": null, "electronic_permittivity_tensor": [[5.34, 0, 0], [0, 4.02, 0], [0, 0, 5.68]], "born_charges_e": [{"site": "In", "mean": 3.97, "tensor": [[4.4, 0, 0], [0, 4.11, 0], [0, 0, 3.41]]}, {"site": "Nb", "mean": 6.93, "tensor": [[7.46, 0, 0], [0, 4.22, 0], [0, 0, 9.12]]}, {"site": "O1", "mean": -2.66, "tensor": [[-4.68, 0, 0], [0, -1.23, 0], [0, 0, -2.07]]}, {"site": "O2", "mean": -2.8, "tensor": [[-1.25, 0, 0], [0, -2.94, 0], [0, 0, -4.2]]}], "infrared_active_frequencies_cm-1": [-115, 183, 226, 229, 258, 355, 475, 492, 523], "permittivity_that_each_adds": null, "other_optical_frequencies_cm-1": [118, 393, 416, 442, 606, 792], "highest_polar_longitudinal_frequency_cm-1": 823}, "measured": ["Measured on InNbO4 (P2/c): highest zone-centre phonon 817 cm⁻¹ (powder, Raman spectroscopy)."], "ground_state": {"method": "r²SCAN", "program": "dft", "energy_above_hull_meV_per_atom": 55, "magnetic_order": "none"}, "notes_on_the_results": {"notes": ["The static permittivity is too unsure to count as a result. A vibration at Γ is imaginary, at 115i cm⁻¹, so in r²SCAN the crystal would distort, unless zero-point motion or heat holds it. The ions' response holds only at a minimum. Moving the atoms along the vibration at 115i cm⁻¹ would lower the space group to Cmm2. From the electrons and the real vibrations alone, the static permittivity would be 24.2 along a, 18.8 along b and 29.0 along c, with a mean of 24.0. That leaves out a polar vibration that came out imaginary or at zero, so a real crystal's value may be far higher for a field along that vibration's dipole.", "The lowest optical vibration's kinetic energy is 65% Nb, 21% O and 15% In, and the highest one's 100% O.", "By site, the lowest vibration's kinetic energy is 65% Nb, 15% In and 12% O2.", "The structure's symmetry forbids piezoelectricity.", "The remaining notes are on the crystal's structure and ground state.", "The crystal lies 55 meV per atom above another structure of this formula, a measured one (COD 1524100) in space group P2/c."]}, "run_times": {"this_property": ["r²SCAN DFPT Γ-point phonons, permittivity and Born charges with their ground state (6 atoms, 192 k-points, further k-points of its own for the field's response): 15 s on 16 vCPUs (AMD EPYC)."]}}